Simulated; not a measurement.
{"formula": "Ti14TaNb", "space_group": "Amm2", "property": "Bader charges", "method": {"name": "r²SCAN, with Bader's analysis of the density", "program": "our DFT code", "known_error": "In our tests on over 100 crystals, our DFT code's and VASP's mean charges of an element differed by 0.01 e in the median, and by about 0.3 e at most, in perchlorates, where our DFT code's match a calculation with all the electrons."}, "notes": ["Sites are numbered by element in the order of the structure's list, and are given only where an element's atoms differ by 0.05 e or more.", "A Bader charge is not an oxidation state: in a salt it's usually smaller, and in an alloy it also counts how the atoms share the space.", "Our own script averages the atoms' charges, and gives any maximum of the density on a bond between two like atoms of a non-metal or metalloid to those atoms.", "Electrons between the atoms, as in an electride, count as an atom's unless the density has a maximum there.", "The values leave out spin–orbit coupling.", "The remaining notes are on the crystal's structure and ground state.", "r²SCAN can give a metal moments that are too large, or that the real one lacks, and can choose the wrong order."], "structure": {"cell": {"a": 9.103, "b": 9.238, "c": 6.654}, "sites": [["Ti", "2a", 0, 0, 0], ["Ti", "2a", 0, 0, 0.4201], ["Ti", "4c", 0.238, 0, 0.7038], ["Ti", "4c", 0.2693, 0, 0.1442], ["Ti", "4d", 0, 0.2174, 0.6986], ["Ti", "4e", 0.5, 0.239, 0.1592], ["Ti", "8f", 0.2462, 0.2258, 0.4255], ["Ta", "2b", 0.5, 0, 0.4285], ["Nb", "2b", 0.5, 0, 0.8804]], "relaxed_in": "r²SCAN", "starting_structure": "a calculated one from the Alexandria database"}, "values": {"mean_charges_e": {"Ti": 0.23, "Ta": -1.86, "Nb": -1.32}, "charges_of_unlike_sites_e": {"Ti1": -0.28, "Ti2": 0.07, "Ti3": 0.25, "Ti4": 0.25, "Ti5": -0.16, "Ti6": 0.62, "Ti7": 0.37}, "mean_basin_volumes_Å3": {"Ti": 16.2, "Ta": 28.7, "Nb": 25.0}}, "ground_state": {"method": "r²SCAN", "program": "our DFT code", "energy_above_hull_meV_per_atom": 66, "magnetic_order": "antiferromagnetic"}, "run_times": {"this_property": ["Our DFT code, r²SCAN single point with Bader charges (32 atoms, 384 k-points, spin-polarised): 18 min on 16 vCPUs (Intel Xeon)."]}}